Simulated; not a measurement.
{"formula": "Y2ScAl", "space_group": "P4/mmm", "property": "magnetic ground state among collinear orders", "method": {"name": "r²SCAN", "program": "dft", "known_error": "On metals with no moment on V to Ni or in an f shell in our tests, it told rightly whether a magnet has a net moment or is an antiferromagnet in 4 of 7, gave moments to 7 of 18 that have no magnetic order, and made weak magnets' moments several times too large. Its competing phases and elements may have used any of our builds. Put on one zero, their energies agreed within 0.13 meV per atom in nine of ten, but about one magnetic run in fifty ended in another state."}, "notes": ["The moments are spins alone, and a site's is that within a sphere whose radius is about 0.4 of its atom's shortest bond.", "r²SCAN can give a metal moments that are too large, or that the real one lacks, and can choose the wrong order."], "caution": "Some of these results are doubtful; see the notes after them.", "structure": {"cell": {"a": 4.737, "c": 4.593}, "sites": [["Y", "2e", 0, 0.5, 0.5], ["Sc", "1a", 0, 0, 0], ["Al", "1c", 0.5, 0.5, 0]], "relaxed_in": "r²SCAN", "starting_structure": "a calculated one from the Alexandria database"}, "values": {"magnetic_order": "antiferromagnetic", "kind_of_order_is_decided_in_this_method": false, "net_moment_μB_per_formula_unit": 0.0, "site_moments_μB": {"Sc": [0.63, -0.63]}, "list_of_orders": [{"order": "the ground state's order (spins opposed in all of the Sc–Sc pairs at 4.60 Å and none at 4.72 Å)", "energy_meV_per_magnetic_atom": -5.5}, {"order": "parallel spins (0.3 μB on Y and 0.5 μB on Sc)", "energy_meV_per_magnetic_atom": 0}, {"order": "spins opposed in half of the Sc–Y pairs at 3.30 Å, none of the Sc–Sc pairs at 4.60 Å and half at 4.72 Å (0.3 μB on only half of the Y and 0.2 μB on Sc)", "energy_meV_per_magnetic_atom": 27}]}, "ground_state": {"method": "r²SCAN", "program": "dft", "energy_above_hull_meV_per_atom": 71}, "notes_on_the_results": {"notes": ["By their coarse meshes of k-points, the list's energies can be several meV off.", "Another structure of this formula, one from Alexandria in space group Imm2, lies 29 meV per atom below the crystal.", "The magnetic order is undecided, since the lowest states are too close to rank with confidence. One of them has a net moment of 1.4 μB per formula unit, and the values are for another. Spins are opposed in all of the Sc–Sc pairs at 4.59 Å and in none at 4.74 Å. The spins form alternating (001) layers, 4.6 Å apart.", "This is the lowest state found from nine collinear starts. The list's distances and energies, per Sc, are from rougher runs with fewer k-points, on the structure relaxed from parallel spins. With the two compared states relaxed and with the full k-points, this state lies 3.9 meV per Sc below parallel spins. The list leaves out further states, from +37 up."]}}